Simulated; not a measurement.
{"formula": "Na2CuP2O7", "space_group": "C2/c", "property": "dielectric response", "method": {"name": "r²SCAN finite displacements for the vibrations and the Born charges, by forces and Berry phases, and HSE06 perturbation theory for the electronic permittivity, at 0 K, in its magnetic order", "program": "dft", "known_error": "In our tests of this method on magnetic insulators in which HSE06 gave a value, most of them with a U, the electronic permittivity was typically 5% from the measured one (12 crystals, whose mean errors reached 10%), and the static one typically 7% (15, many measured at room temperature, whose mean errors reached 21%)."}, "notes": ["Perturbation theory here doesn't take r²SCAN with spin, so the electronic permittivity is HSE06's, on the same structure.", "The indices and the reflectance, at normal incidence, hold well below the gap and above the vibrations, and the polarisability is by Clausius and Mossotti's relation. A single permittivity is a mean over directions, and the single index and the reflectance follow from the mean electronic permittivity. The principal indices are listed lowest first, and the birefringence is their spread.", "Tensors have x along a and y in the plane of a and b, and a Born tensor is that of the atom at its site's listed position, with a row for each direction of the field. An element's sites are numbered in the structure's order.", "The listed frequencies are harmonic, at Γ and transverse, with each degenerate set given once. Stability away from Γ wasn't calculated.", "The remaining notes are on the crystal's structure and ground state.", "r²SCAN can choose the wrong magnetic order, or give one to a crystal that really has none."], "caution": "The crystal's structure or ground state is in some doubt; see the notes after the results.", "structure": {"cell": {"a": 14.594, "b": 5.749, "c": 7.984, "beta": 114.61}, "sites": [["Na", "8f", 0.2289, 0.1397, 0.2984], ["Cu", "4a", 0, 0, 0], ["P", "8f", 0.1052, 0.342, 0.8443], ["O", "4e", 0, 0.5179, 0.25], ["O", "8f", 0.1015, 0.2159, 0.0101], ["O", "8f", 0.1086, 0.1687, 0.6996], ["O", "8f", 0.1892, 0.4848, 0.3985]], "relaxed_in": "r²SCAN", "starting_structure": "a measured one from the Crystallography Open Database"}, "values": {"static_permittivity": 4.92, "electronic_permittivity": 2.44, "ionic_permittivity": 2.47, "refractive_index": 1.56, "principal_refractive_indices": [1.558, 1.56, 1.572], "birefringence": 0.015, "reflectance_below_the_gap": 0.048, "electronic_polarisability_Å3_per_formula_unit": 11.8, "static_permittivity_tensor": [[5.5, 0, -0.19], [0, 4.63, 0], [-0.19, 0, 4.62]], "electronic_permittivity_tensor": [[2.45, 0, 0.02], [0, 2.43, 0], [0.02, 0, 2.44]], "born_charges_e": [{"site": "Na", "mean": 1.14, "tensor": [[1.25, -0.07, 0.08], [0.02, 1.08, -0.07], [0.11, -0.06, 1.1]]}, {"site": "Cu", "mean": 1.71, "tensor": [[1.53, 0.54, 0.1], [0.41, 1.92, -0.67], [0.07, -0.95, 1.67]]}, {"site": "P", "mean": 3.32, "tensor": [[3.26, 0.18, -0.31], [0.14, 3.04, -0.03], [-0.29, 0.19, 3.65]]}, {"site": "O1", "mean": -1.53, "tensor": [[-2.0, 0, -0.56], [0, -1.26, 0], [-0.6, 0, -1.32]]}, {"site": "O2", "mean": -1.49, "tensor": [[-1.44, -0.51, 0.45], [-0.56, -1.35, 0.36], [0.44, 0.51, -1.68]]}, {"site": "O3", "mean": -1.51, "tensor": [[-1.17, 0.17, 0.13], [0.08, -1.46, -0.7], [0.16, -0.82, -1.91]]}, {"site": "O4", "mean": -1.55, "tensor": [[-1.66, 0.58, -0.12], [0.57, -1.64, 0.18], [-0.15, 0.27, -1.34]]}], "infrared_active_frequencies_cm-1": [78, 79, 111, 138, 143, 164, 181, 185, 198, 211, 224, 234, 247, 248, 279, 292, 318, 345, 354, 382, 416, 462, 471, 520, 558, 590, 596, 635, 762, 898, 980, 1007, 1029, 1068, 1172, 1184], "permittivity_that_each_adds": [0.06, 0.01, 0.04, 0.0, 0.02, 0.02, 0.34, 0.18, 0.1, 0.01, 0.14, 0.15, 0.05, 0.13, 0.05, 0.25, 0.05, 0.04, 0.03, 0.05, 0.02, 0.02, 0.01, 0.05, 0.12, 0.05, 0.0, 0.01, 0.02, 0.06, 0.03, 0.06, 0.17, 0.0, 0.06, 0.06], "other_optical_frequencies_cm-1": [101, 101, 108, 142, 147, 163, 171, 187, 206, 230, 239, 244, 261, 288, 303, 334, 345, 386, 458, 469, 524, 532, 559, 598, 639, 771, 889, 970, 1011, 1046, 1132, 1183, 1199], "highest_polar_longitudinal_frequency_cm-1": 1236}, "ground_state": {"method": "r²SCAN", "program": "dft", "energy_above_hull_meV_per_atom": 0, "magnetic_order": "antiferromagnetic"}, "notes_on_the_results": {"notes": ["Of the 2.47 that the ions add to the mean permittivity, 0.34 comes from the vibration at 181 cm⁻¹ (kinetic energy 72% Na and 16% Cu) and 0.25 from that at 292 cm⁻¹ (47% O, 26% Cu and 19% Na). The polar vibrations' mean frequency, weighted by what each adds and taken over inverse squares, is 249 cm⁻¹. That leaves out those under 111 cm⁻¹, which together add only 0.07.", "The lowest optical vibration's kinetic energy is 54% Cu and 37% O, and the highest one's 57% O and 43% P.", "The structure's symmetry forbids piezoelectricity.", "For comparison, the crystal was relaxed again and calculated wholly in PBEsol, with a U of 7 eV on Cu. Its volume there is 1.6% larger. Its gap on the k-mesh is then 2.17 eV. That gives a mean electronic permittivity of 2.76 and a static one of 5.48, with the lowest vibration at 71 cm⁻¹. That relaxation, and any run in PBEsol with phonons or Berry phases, count in this record's times, but not in its values.", "The remaining notes are on the crystal's structure and ground state.", "Without a U, the gap in r²SCAN of a compound with moments on an open d shell can be several times too narrow."]}, "run_times": {"this_property": ["r²SCAN finite-difference Γ-point phonons with their ground state (24 atoms, 50 k-points, spin-polarised): 14 min on 16 vCPUs (AMD EPYC).", "r²SCAN single point with Berry-phase polarisation, 37 runs (24 atoms, 100 k-points, spin-polarised): 18 to 92 s each on 16 vCPUs, summing to 22 min.", "HSE06 single point (24 atoms, 16 k-points, spin-polarised): 38 s on 16 vCPUs (AMD EPYC).", "HSE06 DFPT permittivity and Born charges with their ground state (24 atoms, 16 k-points, further k-points of its own for the field's response, spin-polarised): 5.9 min on 32 vCPUs (AMD EPYC).", "PBEsol+U single point, 3 runs (24 atoms, spin-polarised): from 8 s (36 k-points) to 21 s (135 k-points) on 16 vCPUs (AMD EPYC), summing to 40 s.", "PBEsol+U single point, 2 runs (24 atoms, 24 k-points, spin-polarised, light settings): 13 to 14 s each on 4 vCPUs (AMD EPYC).", "PBEsol+U search for the lowest filling of the orbitals, 2 runs (24 atoms, 12 k-points, spin-polarised, light settings): 14 to 15 s each on 4 vCPUs (AMD EPYC).", "PBEsol+U relaxation (24 atoms, 36 k-points, spin-polarised, 7 steps): 21 s on 16 vCPUs (AMD EPYC).", "PBEsol+U single point with band energies, 2 runs (24 atoms, 135 k-points, spin-polarised): 29 s (bands at 153 k-points) and 34 s (bands at 92 k-points) on 16 vCPUs (AMD EPYC).", "PBEsol+U DFPT Γ-point phonons, permittivity and Born charges with their ground state (24 atoms, 48 k-points, further k-points of its own for the field's response, spin-polarised): 2.8 min on 16 vCPUs (AMD EPYC).", "Together these used 14 vCPU-hours."]}}